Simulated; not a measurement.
{"material": "amorphous SiO₂/largely crystalline HfO₂ with an oxide layer of 50% Ca and 50% Dy", "family": "dipole layers between amorphous silica and largely crystalline hafnia", "design": {"dopant": "Ca", "codopant": "Dy", "share": 50}, "added_cations_1e14_per_cm2": {"Ca": 3.63, "Dy": 3.63}, "method": "Learned potentials made this structure. NEP89 quenched the two films, and PET-MAD relaxed them, and then, with every mass set to 25 u, melted the middle of the stack at 5000 K, held it at 3200 K for 4.5 ps, cooled it to 1400 K in 9 ps and then to 100 K, and relaxed it. r²SCAN in our DFT code at 500 eV (PAW, Γ point, dipole correction) then relaxed it for up to 12 steps, towards 0.12 eV/Å. Atoms tagged 0 stayed where the potentials put them, and those tagged 2 moved as one body. The undoped stacks' and crystalline oxides' values were calculated beforehand in our DFT code, with the same PAW files. A threshold shift is the vacuum step of a blank, which is the same stack with a layer of HfO₂, less this stack's. The learned potential is poor for open 4f shells, so it melted Y in place of Dy, and only the DFT relaxation tells the two apart. There Dy is trivalent, with its 4f electrons held in the core, so their levels are left out of the gap.", "check_against_measurements": "This method missed its check: for six elements, differences between mean shifts were 0.32 V off, where 0.25 was allowed and predicting no change gives 0.44. That supports a large change's direction, and not its size. The other quantities are unchecked. No measured shift was compared for Ca. Measured with Dy alone, in other stacks: about −0.25 V from a 1 nm cap, of which an unknown share reached the interface (Van Elshocht et al., Journal of Vacuum Science and Technology B 27, 209, 2009).", "limits": "There is no silicon channel, gate metal or fixed charge, and the layer was put at the interface by hand. The potentials have no explicit long-range electrostatics. PET-MAD's energies favour large dipoles more than r²SCAN's do, so it probably exaggerates differences between layers. The slab's free faces can set its gap. The melt's height is fixed by an assumed volume for each oxide, which the added thickness mostly repeats.", "note": "This is one small glass. Its step scatters from glass to glass by 0.6 to 1.2 V, depending on the layer, so only the mean of many is a prediction. A state's shares are as our DFT code divides it among the atoms, and another division would give other shares.", "caution": "Some of these results are doubtful; see the notes after them.", "zero_of_the_shifts": "The blank only adds HfO₂ to HfO₂, which should shift nothing, yet its vacuum step lies 0.26 ± 0.05 V from that of the stack with no layer, for an unknown cause. So the zero of these shifts is unsure by about that much, and those from the blank were mostly more negative than the measured ones.", "threshold_shift_of_all_cells_V": {"mean": -0.68, "standard_error": 0.082, "cells": 128, "mean_from_the_stack_with_no_layer": -0.415}, "r2SCAN": {"vacuum_step_hafnia_less_silica_eV": -1.07, "slab_gap_eV": 4.064, "highest_filled_state_shares": {"O": 0.95, "Si": 0.03, "Hf": 0.0, "Dy": 0.01, "Ca": 0.01}, "lowest_empty_state_shares": {"O": 0.4, "Si": 0.0, "Hf": 0.6, "Dy": 0.0, "Ca": 0.0}, "threshold_shift_V": -0.785, "largest_force_left_eV_per_angstrom": 0.07, "dopants": {"Ca": {"effective_coordination_number": 4.7, "oxygen_bond_angstrom": 2.331, "share_of_its_oxygens_on_Si": 0.85, "share_of_its_oxygens_on_Hf": 0.3}, "Dy": {"effective_coordination_number": 5.09, "oxygen_bond_angstrom": 2.233, "share_of_its_oxygens_on_Si": 0.67, "share_of_its_oxygens_on_Hf": 0.28}}, "Si_O_Si_bridges": 39, "oxygens_on_one_Si": 18, "O_O_bonds": 0}, "structure_from_the_learned_potentials": {"cell_angstrom": [10.5, 10.5, 29.0], "elements": "O O O O O O O O O O Si O O Si O Si O Si Si Si O O Si O Si Si O O O O O O O O O Si Si Si Si O O O O Si Si Si Si O O O O O O Si O Si Si Si O Si Si O O O Si O O O O O O O Hf O O Hf O O O Hf Hf O Hf O Hf Hf Hf Hf O Hf O O Hf O O O Hf Hf Hf O O O O O O O O O O O O Hf Hf O Hf Hf O O O Hf O O Hf O O O O O Hf O O O O O O Hf O O Hf O O O O Hf O O O O O O Dy Ca O O Dy Ca Ca O Dy Ca Dy O", "tags": "000000101001100110010111001110000001011111110011010100101011101010111111111211222211112211212122112222211112221211221211111121212122122122112222111111111111111111", "positions_angstrom": [[5.554, 1.892, 6.243], [6.562, 4.452, 5.735], [10.26, 9.547, 7.681], [0.335, 1.472, 8.8], [4.855, 10.169, 7.608], [3.696, 0.195, 5.267], [9.65, 2.896, 11.544], [0.95, 10.071, 5.354], [3.298, 9.17, 9.787], [6.982, 8.707, 7.709], [5.445, 3.518, 6.538], [3.602, 7.008, 13.721], [6.574, 3.5, 12.541], [2.313, 3.588, 6.171], [0.058, 5.784, 7.946], [3.484, 7.548, 9.717], [2.517, 3.793, 14.718], [0.138, 5.9, 6.332], [1.889, 1.726, 8.403], [0.087, 7.58, 15.395], [4.656, 7.613, 8.513], [2.093, 6.75, 9.377], [4.35, 6.201, 12.499], [0.179, 4.885, 10.287], [2.177, 0.62, 5.727], [10.296, 10.442, 9.009], [8.455, 5.275, 11.717], [2.331, 9.978, 12.102], [8.217, 3.857, 9.519], [8.821, 9.131, 5.65], [3.919, 3.954, 6.08], [5.776, 3.847, 8.128], [0.394, 7.495, 5.982], [2.238, 0.575, 7.336], [6.264, 9.827, 5.468], [7.008, 1.918, 12.84], [7.304, 8.705, 6.095], [3.428, 0.844, 16.327], [0.508, 6.262, 9.442], [10.17, 0.426, 12.359], [8.775, 0.008, 9.604], [6.318, 5.623, 10.056], [0.605, 6.035, 15.313], [1.531, 2.587, 14.998], [7.601, 5.665, 6.178], [6.919, 4.729, 8.932], [7.562, 10.195, 10.676], [5.895, 1.391, 13.862], [7.612, 5.646, 7.8], [6.032, 6.218, 12.664], [9.173, 5.46, 5.731], [8.126, 9.02, 11.625], [2.057, 3.175, 7.719], [10.387, 9.056, 6.138], [0.844, 9.801, 10.058], [5.102, 0.3, 6.124], [7.169, 5.057, 12.751], [5.566, 8.991, 8.474], [2.357, 1.163, 15.097], [2.38, 10.274, 10.542], [9.264, 4.207, 10.71], [7.103, 7.134, 5.641], [7.793, 5.153, 14.226], [1.957, 2.213, 5.305], [9.851, 1.881, 12.781], [1.336, 4.87, 5.821], [6.247, 9.493, 9.908], [0.424, 2.56, 13.809], [0.751, 2.901, 16.354], [4.043, 7.03, 11.118], [2.653, 1.238, 9.802], [7.107, 1.043, 11.466], [4.997, 8.091, 18.09], [6.891, 6.761, 18.035], [4.967, 9.62, 19.785], [1.298, 7.163, 22.2], [6.648, 1.548, 17.986], [8.305, 6.917, 20.087], [8.297, 5.797, 23.676], [10.048, 4.498, 23.305], [4.8, 1.914, 22.203], [4.8, 5.794, 23.672], [9.976, 5.641, 19.704], [8.364, 4.367, 19.64], [1.304, 2.672, 18.303], [8.503, 8.161, 18.086], [6.546, 9.746, 23.302], [6.55, 4.501, 23.303], [4.697, 1.632, 19.925], [6.649, 0.188, 19.574], [6.546, 8.274, 21.91], [8.22, 1.605, 20.112], [1.297, 1.912, 22.204], [1.328, 6.818, 20.1], [1.296, 8.603, 23.725], [8.296, 0.545, 23.68], [4.838, 2.893, 18.354], [10.042, 0.222, 19.608], [10.046, 9.748, 23.303], [3.049, 3.024, 21.919], [10.048, 3.024, 21.917], [8.295, 8.604, 23.722], [4.801, 3.354, 23.73], [4.147, 9.983, 15.928], [9.061, 7.834, 16.037], [4.821, 6.873, 19.809], [4.742, 4.37, 19.862], [4.794, 0.545, 23.675], [10.048, 8.274, 21.913], [3.048, 8.275, 21.913], [1.397, 1.582, 20.032], [8.297, 7.162, 22.198], [2.943, 5.376, 19.53], [3.948, 4.664, 12.462], [4.797, 7.162, 22.199], [3.049, 4.498, 23.305], [1.296, 9.558, 19.874], [1.298, 5.793, 23.674], [3.047, 3.764, 18.067], [6.51, 5.529, 19.617], [1.365, 8.273, 16.221], [1.006, 4.305, 19.441], [1.32, 8.101, 18.303], [2.638, 6.417, 17.9], [8.299, 3.355, 23.73], [8.315, 9.563, 19.705], [10.045, 5.745, 21.718], [6.343, 4.156, 18.014], [8.298, 1.911, 22.205], [3.162, 8.961, 18.28], [1.297, 3.352, 23.733], [3.04, 0.496, 21.719], [9.926, 1.785, 18.258], [3.048, 5.747, 21.719], [10.043, 0.496, 21.72], [3.096, 10.499, 19.662], [4.797, 8.602, 23.726], [6.545, 0.496, 21.719], [8.184, 2.905, 18.27], [10.099, 6.804, 18.143], [1.295, 0.544, 23.677], [6.549, 5.746, 21.715], [6.55, 3.025, 21.916], [3.046, 9.749, 23.303], [4.557, 2.013, 16.383], [8.439, 1.975, 13.63], [6.658, 9.34, 17.725], [8.502, 4.015, 16.721], [2.692, 1.04, 17.807], [10.146, 9.414, 18.033], [6.683, 5.557, 16.122], [6.258, 0.36, 15.932], [10.073, 7.375, 10.149], [4.867, 7.083, 16.431], [10.345, 8.884, 11.946], [9.746, 4.358, 15.006], [7.717, 7.238, 10.269], [4.959, 4.649, 15.369], [4.484, 3.235, 13.944], [2.634, 9.079, 14.178], [3.065, 5.903, 15.665], [0.293, 8.246, 13.909]]}, "structure_after_r2SCAN": {"cell_angstrom": [10.5, 10.5, 29.0], "elements": "O O O O O O O O O O Si O O Si O Si O Si Si Si O O Si O Si Si O O O O O O O O O Si Si Si Si O O O O Si Si Si Si O O O O O O Si O Si Si Si O Si Si O O O Si O O O O O O O Hf O O Hf O O O Hf Hf O Hf O Hf Hf Hf Hf O Hf O O Hf O O O Hf Hf Hf O O O O O O O O O O O O Hf Hf O Hf Hf O O O Hf O O Hf O O O O O Hf O O O O O O Hf O O Hf O O O O Hf O O O O O O Dy Ca O O Dy Ca Ca O Dy Ca Dy O", "tags": "000000101001100110010111001110000001011111110011010100101011101010111111111211222211112211212122112222211112221211221211111121212122122122112222111111111111111111", "positions_angstrom": [[5.554, 1.892, 6.243], [6.562, 4.452, 5.735], [10.26, 9.547, 7.681], [0.335, 1.472, 8.8], [4.855, 10.169, 7.608], [3.696, 0.195, 5.267], [9.668, 2.921, 11.524], [0.95, 10.071, 5.354], [3.289, 9.182, 9.766], [6.982, 8.707, 7.709], [5.445, 3.518, 6.538], [3.647, 6.982, 13.679], [6.625, 3.511, 12.472], [2.313, 3.588, 6.171], [0.058, 5.784, 7.946], [3.481, 7.564, 9.702], [2.554, 3.763, 14.606], [0.138, 5.9, 6.332], [1.889, 1.726, 8.403], [0.192, 7.551, 15.3], [4.656, 7.613, 8.513], [2.09, 6.765, 9.372], [4.389, 6.198, 12.446], [0.204, 4.896, 10.275], [2.177, 0.62, 5.727], [10.296, 10.442, 9.009], [8.482, 5.309, 11.664], [2.406, 10.069, 12.094], [8.229, 3.864, 9.503], [8.821, 9.131, 5.65], [3.919, 3.954, 6.08], [5.776, 3.847, 8.128], [0.394, 7.495, 5.982], [2.238, 0.575, 7.336], [6.264, 9.827, 5.468], [7.037, 1.928, 12.768], [7.304, 8.705, 6.095], [3.509, 0.793, 16.212], [0.512, 6.273, 9.431], [10.159, 0.419, 12.261], [8.777, -0.032, 9.591], [6.318, 5.621, 10.055], [0.711, 6.013, 15.193], [1.586, 2.549, 14.914], [7.601, 5.665, 6.178], [6.919, 4.729, 8.932], [7.561, 10.188, 10.659], [5.912, 1.379, 13.757], [7.612, 5.646, 7.8], [6.066, 6.224, 12.631], [9.173, 5.46, 5.731], [8.099, 9.014, 11.622], [2.057, 3.175, 7.719], [10.387, 9.056, 6.138], [0.857, 9.808, 10.058], [5.102, 0.3, 6.124], [7.205, 5.069, 12.702], [5.566, 8.991, 8.474], [2.419, 1.132, 15.004], [2.395, 10.298, 10.532], [9.286, 4.226, 10.682], [7.103, 7.134, 5.641], [7.864, 5.152, 14.157], [1.957, 2.213, 5.305], [9.868, 1.866, 12.725], [1.336, 4.87, 5.821], [6.241, 9.491, 9.904], [0.457, 2.505, 13.751], [0.835, 2.886, 16.278], [4.062, 7.069, 11.099], [2.664, 1.259, 9.791], [7.133, 1.071, 11.388], [5.116, 8.005, 17.986], [6.994, 6.699, 17.939], [5.088, 9.518, 19.68], [1.41, 7.045, 22.082], [6.748, 1.478, 17.851], [8.422, 6.819, 19.974], [8.409, 5.679, 23.557], [10.16, 4.38, 23.186], [4.912, 1.796, 22.084], [4.912, 5.676, 23.554], [10.09, 5.557, 19.583], [8.484, 4.284, 19.498], [1.413, 2.593, 18.206], [8.612, 8.09, 17.965], [6.658, 9.629, 23.184], [6.662, 4.383, 23.184], [4.81, 1.525, 19.797], [6.754, 0.105, 19.444], [6.658, 8.156, 21.792], [8.314, 1.514, 19.988], [1.409, 1.794, 22.086], [1.443, 6.722, 19.983], [1.408, 8.485, 23.607], [8.407, 0.427, 23.561], [4.957, 2.817, 18.247], [10.151, 0.138, 19.491], [10.157, 9.63, 23.184], [3.16, 2.906, 21.8], [10.16, 2.906, 21.798], [8.406, 8.486, 23.604], [4.913, 3.236, 23.611], [4.221, 9.936, 15.783], [9.173, 7.786, 15.937], [4.922, 6.769, 19.698], [4.87, 4.267, 19.76], [4.906, 0.427, 23.556], [10.16, 8.156, 21.794], [3.159, 8.157, 21.794], [1.506, 1.483, 19.918], [8.409, 7.044, 22.079], [3.058, 5.284, 19.413], [3.982, 4.666, 12.361], [4.908, 7.045, 22.08], [3.161, 4.38, 23.186], [1.409, 9.464, 19.766], [1.41, 5.675, 23.555], [3.16, 3.674, 17.981], [6.63, 5.442, 19.504], [1.466, 8.229, 16.131], [1.109, 4.22, 19.329], [1.435, 8.023, 18.206], [2.75, 6.332, 17.79], [8.41, 3.237, 23.611], [8.416, 9.475, 19.579], [10.157, 5.627, 21.599], [6.448, 4.094, 17.893], [8.41, 1.794, 22.086], [3.28, 8.881, 18.161], [1.409, 3.234, 23.614], [3.152, 0.378, 21.6], [10.036, 1.708, 18.15], [3.16, 5.629, 21.6], [10.155, 0.378, 21.601], [3.21, 10.401, 19.544], [4.909, 8.484, 23.608], [6.657, 0.378, 21.6], [8.297, 2.825, 18.134], [10.212, 6.734, 18.032], [1.406, 0.426, 23.558], [6.661, 5.628, 21.597], [6.662, 2.907, 21.797], [3.158, 9.632, 23.185], [4.64, 1.955, 16.276], [8.458, 1.946, 13.576], [6.755, 9.277, 17.591], [8.599, 3.935, 16.593], [2.77, 0.948, 17.688], [10.26, 9.343, 17.928], [6.734, 5.482, 16.033], [6.331, 0.307, 15.792], [10.059, 7.382, 10.113], [4.974, 6.998, 16.328], [10.307, 8.866, 11.9], [9.834, 4.363, 14.9], [7.703, 7.249, 10.221], [5.02, 4.576, 15.24], [4.491, 3.198, 13.8], [2.689, 9.061, 14.106], [3.144, 5.848, 15.567], [0.378, 8.256, 13.833]]}, "notes_on_the_results": {"known_limit": "Where our DFT code holds a lanthanide's 4f shell in the core, it uses pslibrary's PAW files with an added f projector. That projector was set by agreement with VASP, so a repeat in VASP isn't wholly independent. "}, "run_times": ["melt and quench of 2 cells with the learned potential PET-MAD, 64 runs (162 atoms): 2,986 to 5,353 s each on 4 vCPUs (AMD EPYC, Intel Xeon).", "r²SCAN relaxation in our DFT code, 128 runs (162 atoms): 137 to 1,012 s each on 16 vCPUs (AMD EPYC, Intel Xeon).", "HSE06 single point in our DFT code, 4 runs (162 atoms): 480 to 729 s each on 16 vCPUs (AMD EPYC)."]}